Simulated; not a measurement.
{"formula": "Y2Mn17C2", "space_group": "P1", "property": "Bader charges", "method": {"name": "r²SCAN, with Bader's analysis of the density", "program": "our DFT code", "known_error": "In our tests on over 100 crystals, our DFT code's and VASP's mean charges of an element differed by 0.01 e in the median, and by about 0.3 e at most, in perchlorates, where our DFT code's match a calculation with all the electrons."}, "notes": ["Sites are numbered by element in the order of the structure's list, and are given only where an element's atoms differ by 0.05 e or more.", "A Bader charge is not an oxidation state: in a salt it's usually smaller, and in an alloy it also counts how the atoms share the space.", "Our own script averages the atoms' charges, and gives any maximum of the density on a bond between two like atoms of a non-metal or metalloid to those atoms.", "Electrons between the atoms, as in an electride, count as an atom's unless the density has a maximum there.", "The remaining notes are on the crystal's structure and ground state.", "r²SCAN can give a metal moments that are too large, or that the real one lacks, and can choose the wrong order.", "r²SCAN's large moments on Mn made several metals' volumes over 5% too large in our tests."], "caution": "The crystal's structure or ground state is in some doubt; see the notes after the results.", "structure": {"cell": {"a": 6.783, "b": 6.786, "c": 6.827, "alpha": 82.88, "beta": 82.93, "gamma": 82.55}, "sites": [["Y", "1a", 0, 0, 0], ["Y", "1a", 0.3266, 0.3244, 0.3114], ["Mn", "1a", 0.0194, 0.0067, 0.5147], ["Mn", "1a", 0.0204, 0.5198, 0.996], ["Mn", "1a", 0.1748, 0.6512, 0.648], ["Mn", "1a", 0.3161, 0.3016, 0.8183], ["Mn", "1a", 0.3192, 0.8062, 0.3128], ["Mn", "1a", 0.3802, 0.6747, 0.9441], ["Mn", "1a", 0.3828, 0.9483, 0.6593], ["Mn", "1a", 0.5382, 0.9986, 0.0006], ["Mn", "1a", 0.5694, 0.5534, 0.573], ["Mn", "1a", 0.6558, 0.9527, 0.378], ["Mn", "1a", 0.6598, 0.3812, 0.9552], ["Mn", "1a", 0.6683, 0.6493, 0.1711], ["Mn", "1a", 0.6756, 0.1629, 0.6646], ["Mn", "1a", 0.7674, 0.7533, 0.7457], ["Mn", "1a", 0.8239, 0.3013, 0.3194], ["Mn", "1a", 0.9486, 0.6658, 0.3706], ["Mn", "1a", 0.9675, 0.362, 0.6593], ["C", "1a", 0.1665, 0.6631, 0.1525], ["C", "1a", 0.6666, 0.1601, 0.1637]], "relaxed_in": "r²SCAN", "starting_structure": "a calculated one from the Alexandria database"}, "values": {"mean_charges_e": {"Y": 1.72, "Mn": -0.01, "C": -1.65}, "charges_of_unlike_sites_e": {"Mn1": -0.17, "Mn2": 0.11, "Mn3": -0.25, "Mn4": -0.14, "Mn5": 0.16, "Mn6": 0.08, "Mn7": -0.13, "Mn8": 0.1, "Mn9": 0.09, "Mn10": 0.08, "Mn11": 0.11, "Mn12": -0.14, "Mn13": -0.27, "Mn14": 0.07, "Mn15": 0.16, "Mn16": 0.11, "Mn17": -0.13}, "mean_basin_volumes_Å3": {"Y": 15.4, "Mn": 14.8, "C": 12.1}}, "ground_state": {"method": "r²SCAN", "program": "our DFT code", "energy_above_hull_meV_per_atom": 29, "magnetic_order": "ferrimagnetic"}, "notes_on_the_results": {"notes": ["The remaining notes are on the crystal's structure and ground state.", "The crystal's relaxation began in space group C2/m with 21 atoms in the primitive cell, and didn't keep that symmetry.", "A non-collinear magnetic order, of which none was calculated, is likely to be lower."]}, "run_times": {"this_property": ["Our DFT code, r²SCAN single point with Bader charges (21 atoms, 288 k-points, spin-polarised): 4.2 min on 16 vCPUs (AMD EPYC)."]}}